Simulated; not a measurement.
{"formula": "MnSiON", "space_group": "Pca2_1", "property": "electric field gradients and quadrupole couplings", "method": {"name": "r²SCAN", "program": "dft", "known_error": "In our tests on 74 crystals, none a known magnet or with a U, 83 quadrupole couplings lay typically 10% from the measured ones, but small ones can be far off, and in four salts with nearly degenerate d orbitals Fe's Mössbauer splittings were mostly 1.6 to 3 times too large."}, "notes": ["The gradients are for atoms at rest. Vzz is the tensor's principal value of largest size. A coupling is the size of eQVzz/h, for the isotope's tabulated quadrupole moment Q (Stone, IAEA, INDC(NDS)-0833, 2021).", "The gradients are those of the magnetic state, whose order, uneven filling of the orbitals or slight distortion can give a site a gradient or an asymmetry that the structure's symmetry forbids. Where it makes a site's atoms differ, the largest is given. An NQR line leaves out the hyperfine field of that order, which would split it.", "The remaining notes are on the crystal's structure and ground state.", "r²SCAN can give a metal moments that are too large, or that the real one lacks, and can choose the wrong order."], "caution": "Some of these results are doubtful; see the notes after them.", "values": {"sites": {"Mn": {"Vzz_1e21_V_per_m2": 5.5, "asymmetry": 0.64, "Vzz_axis": "at 84° to its shortest bond (to N)", "isotope": "55Mn", "quadrupole_coupling_size_MHz": 43.8, "highest_NQR_line_MHz": 12.3}, "Si": {"Vzz_1e21_V_per_m2": 3.71, "asymmetry": 0.26}, "O": {"Vzz_1e21_V_per_m2": 7.57, "asymmetry": 0.89, "isotope": "17O", "quadrupole_coupling_size_MHz": 4.69, "highest_NQR_line_MHz": 1.26}, "N": {"Vzz_1e21_V_per_m2": -2.5, "asymmetry": 0.42, "isotope": "14N", "quadrupole_coupling_size_MHz": 1.24, "highest_NQR_line_MHz": 1.06}}}, "structure": {"cell": {"a": 6.37, "b": 6.754, "c": 4.165}, "sites": [["Mn", "4a", 0.109, 0.1138, 0], ["Si", "4a", 0.0922, 0.6476, 0.0721], ["O", "4a", 0.0731, 0.4306, 0.876], ["N", "4a", 0.0645, 0.1445, 0.4826]], "relaxed_in": "r²SCAN", "starting_structure": "a calculated one from the Open Quantum Materials Database"}, "ground_state": {"method": "r²SCAN", "program": "dft", "energy_above_hull_meV_per_atom": 548, "magnetic_order": "antiferromagnetic"}, "notes_on_the_results": {"notes": ["By Löwdin's projections, Mn's d orbitals hold 5.32 electrons, and dxy + dx²−y² − (dxz + dyz)/2 − dz² is −0.04, with z along the axis of Vzz. These counts move charge from anions to cations, so they compare only between sites with like neighbours, and to about 0.03 electron. A positive imbalance makes Vzz more positive, but uneven p orbitals, which aren't counted, often outweigh it.", "At Si, O and N, a coarser mesh of k-points may change the gradient by up to a quarter, or by 0.04 × 10²¹ V/m² where it is small.", "Where the asymmetry is near 1, Vzz's sign and axis say little.", "The remaining notes are on the crystal's structure and ground state.", "Started from a learned potential's guess instead, DFT relaxes the crystal into another form, with space group Pca2_1 and 13.12 Å³ per atom, which is 50 meV per atom lower, and which the energy above the hull doesn't count.", "The ground state's bands, in r²SCAN, touch or overlap only slightly, and that functional can close a real gap."]}, "run_times": {"this_property": ["r²SCAN single point with electric field gradients, 2 runs (32 atoms, spin-polarised): 37 s (160 k-points) and 67 s (288 k-points) on 16 vCPUs (AMD EPYC).", "r²SCAN single point (32 atoms, 252 k-points, spin-polarised): 76 s on 16 vCPUs (AMD EPYC).", "Together these used 48 vCPU-minutes."]}}